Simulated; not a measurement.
{"fragment": "CH3NCH2", "formula": "C2H5N", "face": "CoAl(110)", "about": "Part of a network of reactions for the thermal atomic layer deposition of CoAl on itself. The slab was cut from the crystal at rev-vdW-DF2's lattice (a = 2.839 Å), and is 6.2 Å thick, with its lowest 50% of atoms held and Al and Co outermost. It's the face that NiAl and RhAl have lowest in rev-vdW-DF2, and its surface energy is 5% above that of CoAl's own lowest, (210), at the middle of the film's range of chemical potentials. In rev-vdW-DF2's tests of this slab with Cl, CO and an adatom, a finer k-mesh than the energies' moved an energy of adsorption by up to 0.02 eV (0.8%), a wider cell (where the site was the same) by 0.006 eV (0.3%), and more held layers by 0.04 eV (1.9%), where the percentages are of those energies' mean size. The clean slab has no moment in rev-vdW-DF2, but r²SCAN+rVV10 has a magnetic state that is 41 meV an atom lower, which isn't used.", "method": "Plane-wave PAW DFT. rev-vdW-DF2 made the structures and vibrations, from starts that learned potentials proposed, and r²SCAN+rVV10, optB88-vdW and RPBE are single points on those structures. optB88-vdW is close kin to rev-vdW-DF2, so their agreement shows little, and RPBE has no dispersion, so it binds large fragments too weakly. A star marks what is adsorbed. Each fragment is alone in its cell on a clean face, where a film that grows is crowded and rough. Energies are electronic, with no zero-point energy unless they say so. The slab is Al32Co32, with its lowest 32 atoms held, in a cell of 0.91 nm² by 22.5 Å, with a dipole correction. Its k-mesh is 2×2 shifted for structures and 3×3 shifted for energies, which are extrapolated from a Gaussian smearing of 0.2 eV. Each energy had a search for lower electronic states. rev-vdW-DF2's also tested for a magnet, and the other methods have spin only where it found one. Free molecules and solids were relaxed in rev-vdW-DF2 too, in cells and meshes of their own, and each method has one cutoff for them and the slab. Atoms count as bonded within 1.22 times the sum of their covalent radii plus 0.1 Å, and hollows of different stacking aren't told apart. Wavenumbers are with the slab held still, so by the reduced mass the stretch of a bond to one of its atoms is too low, by up to about half where that atom is much the lighter.", "search": "The learned potential PET-MAD relaxed 112 starts, which were made by docking it at random sites. It then tried 64 changes to the lowest. Another learned potential relaxed 144 more starts. DFT relaxed 2 of the proposed structures.", "known_errors": ["Against 9 binding energies of H, O and small molecules on Ru, Rh and Ir, derived from measurements, the mean absolute error was 0.33 eV (29% of the mean size) in rev-vdW-DF2, 0.49 (43%) in r²SCAN+rVV10, 0.33 (29%) in optB88-vdW and 0.29 (25%) in RPBE. In rev-vdW-DF2, all of them were too strong. RPBE's error is mostly that of NH₃ and two alkanes, which it binds too weakly or not at all. In rev-vdW-DF2, 7 differences between them of over 0.2 eV (0.61 on average) were 25% off, and 100% had the right sign. So rev-vdW-DF2 missed our pass mark (0.2 eV and 25%, with differences under 50% off and 85% right in sign). Trends between faces are barely tested. No measured case had a halogen, a precursor or a large ligand, or was on Mo or a compound.", "A random 75 early fragments were searched again, about three times as hard and from another seed. In rev-vdW-DF2 that found a state over 0.1 eV lower (3% of a mean formation energy) in 6 of them, by at most 0.8 eV. The larger ones among them had had about 50 to 65 starts on PET-MAD, where later ones have 112."], "first_starts_that_became_something_else_on_PET-MAD": {"CH3NCH* + H*": 3}, "adsorption_energy_eV": {"reaction": "CH3NCH2(g) → CH3NCH2*", "rev-vdW-DF2": -2.0, "r²SCAN+rVV10": -2.35, "optB88-vdW": -1.88, "RPBE": -0.94, "range": "1.41 eV, 79% of their mean size (0.47 eV without RPBE)", "signs": "agree"}, "formation_energy_eV": {"reaction": "2 CH4(g) + NH3(g) → CH3NCH2* + 3 H2(g)", "rev-vdW-DF2": 1.1, "r²SCAN+rVV10": 1.14, "optB88-vdW": 1.16, "RPBE": 2.38, "range": "1.28 eV, 89% of their mean size (0.06 eV without RPBE)", "signs": "agree"}, "desorption": {"about": "Whole, by detailed balance with an ideal gas, assuming that every collision sticks with no barrier, on 15 sites a nm². It may react sooner. The adsorbate's atoms vibrate harmonically on a rigid slab, with imaginary modes and those under 50 cm⁻¹ raised to that, which understates the entropy of what is loosely bound.", "°C": [200, 300, 400], "rev-vdW-DF2_zero_point_change_on_adsorbing_eV": 0.01, "free_energy_of_adsorption_at_10_Pa_eV": {"rev-vdW-DF2": [-0.66, -0.38, -0.1], "r²SCAN+rVV10": [-1.01, -0.73, -0.45], "optB88-vdW": [-0.54, -0.26, 0.02], "RPBE": [0.4, 0.68, 0.96]}, "log10_rate_constant_per_s": {"rev-vdW-DF2": [-3.0, 0.7, 3.2], "r²SCAN+rVV10": [-6.7, -2.4, 0.6], "optB88-vdW": [-1.7, 1.8, 4.2], "RPBE": [8.4, 10.0, 11.2], "range": [15.1, 12.4, 10.6], "range_without_RPBE": [5.0, 4.2, 3.6]}}, "in_rev-vdW-DF2": {"bonded": "C to 1 Al and 2 Co; H to 1 Co; N to 1 Al and 1 Co", "bonds_to_the_slab_Å": {"C1–Co(s)": [2.02, 2.07], "C1–Al(s)": [2.47], "H2–Co(s)": [1.62], "N4–Al(s)": [1.97], "N4–Co(s)": [1.99]}, "own_bonds_Å": {"C1–H2": 1.24, "C1–H3": 1.1, "C1–N4": 1.4, "N4–C5": 1.47, "C5–H6": 1.1, "C5–H7": 1.1, "C5–H8": 1.1}, "bader_charge_e": -0.92, "bader_charges_e": {"C1": -0.04, "H2": -0.01, "H3": 0.04, "N4": -1.28, "C5": 0.32, "H6": 0.02, "H7": 0.02, "H8": 0.02}, "work_function_eV": {"clean": 5.0, "with_it": 4.2}, "d_band_centre_of_the_bonded_atoms_when_clean_eV": -0.72, "largest_move_of_a_slab_atom_Å": 0.2, "wavenumbers_cm-1": "132 153 205 281 288 371 420 526 764 891 957 1089 1106 1184 1241 1392 1422 1435 1477 1780 2915 2927 2985 3000", "poses_and_their_eV_above_it_on_the_structures_mesh": [["C to 1 Al and 2 Co; H to 1 Co; N to 1 Al and 1 Co", 0.0], ["C to 1 Co; N to 1 Al and 1 Co", 0.34]], "structure_Å": "C1 0.00 0.00 1.44; H2 -0.91 -0.84 1.48; H3 0.66 -0.30 2.27; N4 -0.50 1.31 1.52; C5 -0.22 2.08 2.74; H6 -0.49 3.14 2.57; H7 0.85 2.03 3.01; H8 -0.84 1.70 3.56; Al(s) 1.67 -1.02 -0.07; Co(s) 0.71 1.23 -0.06; Co(s) -0.82 -0.97 -0.14; Al(s) -1.83 1.48 0.09"}, "run_times": ["a search for a fragment's poses with the learned potential PET-MAD (72 atoms): 411 s on 16 vCPUs (AMD EPYC).", "relaxations with a learned potential, and not DFT (72 atoms): 20 s on one shared H100.", "rev-vdW-DF2 relaxation of a slab, 3 runs (64 to 72 atoms): 17 to 70 s each on 16 vCPUs (AMD EPYC).", "rev-vdW-DF2 single point on a slab, with a search for lower electronic states, 3 runs (64 to 72 atoms): 11 to 332 s each on 16 vCPUs (AMD EPYC).", "r²SCAN+rVV10 single point on a slab, with a search for lower electronic states, 2 runs (64 to 72 atoms): 62 to 194 s each on 16 vCPUs (AMD EPYC, Intel Xeon).", "optB88-vdW single point on a slab, with a search for lower electronic states, 2 runs (64 to 72 atoms): 23 to 30 s each on 16 vCPUs (AMD EPYC).", "RPBE single point on a slab, with a search for lower electronic states, 2 runs (64 to 72 atoms): 15 to 36 s each on 16 vCPUs (AMD EPYC).", "rev-vdW-DF2 force constants of an adsorbate by finite differences in the DFT code, 2 runs (72 atoms): 277 to 293 s each on 16 vCPUs (AMD EPYC, Intel Xeon)."]}